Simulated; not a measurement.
{"formula": "SrYbI2F2", "space_group": "P4mm", "property": "spin–orbit splittings at the band edges", "method": {"name": "r²SCAN with spin–orbit coupling", "program": "dft", "known_error": "In our tests on 11 semiconductors with no atom heavier than tellurium, r²SCAN's split-off energies were typically 5% under the measured ones (in Carrier and Wei, arXiv:cond-mat/0403409), while its gaps are usually too narrow, and its spin splittings have had only one test against measurement (Sakano et al., arXiv:1205.3005)."}, "notes": ["The bands, and so the gap, were made self-consistent with spin–orbit coupling, with no atom moved.", "Coordinates of k are in the reciprocal axes of the conventional cell.", "The remaining notes are on the crystal's structure and ground state.", "r²SCAN binds trivalent Yb too weakly, by about 0.6 eV for each Yb atom beyond its usual error, and divalent YbCl₂ by 0.4, in our tests against measurement.", "r²SCAN puts ytterbium's filled 4f states too high, so the real gap may be much wider than r²SCAN's.", "The ground state's two gaps alone don't show whether spin–orbit coupling has inverted the bands.", "With spin–orbit coupling a gap in r²SCAN+rVV10 is usually too narrow, unless the bands are inverted, so it needn't be nearer the real one than the gap without."], "structure": {"cell": {"a": 4.103, "c": 8.963}, "sites": [["Sr", "1a", 0, 0, 0], ["Yb", "1b", 0.5, 0.5, 0.2962], ["I", "1a", 0, 0, 0.4687], ["I", "1b", 0.5, 0.5, 0.8138], ["F", "2c", 0.5, 0, 0.1543]], "relaxed_in": "r²SCAN+rVV10", "starting_structure": "a calculated one from the Open Quantum Materials Database"}, "values": {"r²SCAN_gap_without_the_coupling_eV": 1.0, "r²SCAN_gap_with_the_coupling_eV": 0.47, "valence_top_at": "near k = (0.33, 0.33, 0)", "conduction_bottom_at": "Γ", "valence_spin_splitting_meV": 31, "conduction_spin_splitting_meV": 0, "conduction_spin_splitting_coefficient_α_eV_Å": "under 0.05"}, "ground_state": {"method": "r²SCAN+rVV10", "program": "dft", "energy_above_hull_meV_per_atom": 12, "magnetic_order": "none"}, "notes_on_the_results": {"notes": ["Without the coupling, neither edge is a threefold level that lies clear of the other bands, so no split-off energy is given.", "Spins at the valence edge: the next level's spin isn't opposed to the edge's. The edge and the nearest level with an opposed spin lie 31 meV apart. The edge is a valley away from the k-points at which time reversal makes them meet, so it has no linear coefficient.", "Spins at the conduction edge: the band's two branches lie within 1 meV of each other. Near Γ they have no splitting that is linear in k, or one with a coefficient under 0.05 eV Å. The fit gives about 0.048, which is too small to be resolved here."]}, "run_times": {"this_property": ["r²SCAN single point, 2 runs (6 atoms): 11 s (64 k-points) and 17 s (294 k-points) on 4 vCPUs (Intel Xeon).", "r²SCAN single point with band energies, 2 runs (6 atoms, 64 k-points): 12 s (bands at 13 k-points) and 25 s (bands at 64 k-points) on 4 vCPUs (Intel Xeon).", "r²SCAN+SOC single point with band energies (6 atoms, 64 k-points, with a search for the band edges over many further k-points): 20 s on 16 vCPUs (Intel Xeon).", "Together these used 9.7 vCPU-minutes."]}}